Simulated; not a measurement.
{"material": "YGa₆ on InAs(001)", "family": "metallic compounds on III–V and II–VI semiconductors", "design": {"semiconductor": "InAs", "face": "(001)", "contact": "YGa6"}, "name": "YGa₆ on InAs(001)", "semiconductor": "InAs", "semiconductor_face": "(001)", "contact": "YGa6", "contact_structure": "relaxed from COD 1523759", "contact_space_group": "P4/nbm", "spin": "none, so any magnetic order is left out", "terminating_element": null, "segregated_element": null, "method": "Periodic cells of alternating semiconductor and contact, each with two interfaces and its own orientation of the contact, which takes the strain. The learned potential PET-MAD chose each cell's endings and arrangement. Our DFT code then relaxed all but the semiconductor's middle in r²SCAN (PAW, 480 eV). A barrier joins r²SCAN's Fermi level to the bulk's HSE06 band edges through the electrostatic potential in that middle, with spin–orbit coupling in the valence edge. It and the interface energy are means of the cell's two interfaces. The interface energy is against the bulk semiconductor and the strained contact, whose strain energy is the learned potential's, at the chemical potentials given, which are in the middle of any range that is left free, and against the pure element for any added atoms. That with no reservoir has each cell at the potentials that favour it least, of those that the two crystals allow. A relaxation has settled once its forces are under 0.12 eV/Å and the next step promises under 0.03 eV, or once they are under 0.35 eV/Å and two steps have gained under 0.03 eV.", "check_against_measurements": {"summary": "This method failed its comparison with measurements on such contacts. Against 47 published barriers of cleanly laid contacts on III–V crystals, nearly all pure metals and two on an antimony-covered face, it was 0.30 eV off (root mean square), and 0.19 eV too low on average. The difference between two contacts on one crystal was 0.22 eV off, which is worse than the 0.17 eV of predicting none, though the difference between two semiconductors under one metal did beat that. These compounds, the ordered alloys and interface energies are unchecked. So these values are this method's, and aren't known to be a real contact's.", "properties": {}}, "notes": ["arsenic's chemical potential is against its layers as r²SCAN relaxed them, which lie much further apart than in grey arsenic", "every interface is clean and at 0 K; the search lets the outer 3 to 4 Å of each crystal mix, which for a reactive metal can take up most or all of the contact, as that may be only 11 Å thick", "the search is short and can miss the lowest arrangement, and the barriers have no image lowering or band bending", "the k-mesh is shifted to leave out the zone's centre, so states at a band's very edge aren't sampled; a negative barrier means that the Fermi level lies in the band, and its size is rough", "VASP supplied the band edges' small steps from the k-mesh to the true extrema, and the spin–orbit shift"], "caution": "Some of these results are doubtful; see the notes after them.", "electron_barrier_eV": -0.51, "hole_barrier_eV": 0.76, "hse06_band_gap_eV": 0.25, "interface_energy_J_per_m2": 0.06, "interface_energy_with_no_reservoir_J_per_m2": 0.85, "values_are": "means over the cells", "cells_without_a_result": 0, "barrier_standard_error_eV": 0.24, "barrier_standard_error_is": "from the difference between a cell's two interfaces", "chemical_potentials_against_the_elements_eV": {"In": -0.39, "As": -0.39, "Y": -1.23, "Ga": -0.2}, "cells": [{"contact_face": "(001)", "contact_strains_percent": [3.0, 3.0], "area_angstrom2": 37.3, "formula": "As17Ga24In13Y7", "electron_barrier_eV": -0.4, "hole_barrier_eV": 0.65, "interface_energy_J_per_m2": -0.07, "rough_electron_barriers_at_the_semiconductors_upper_and_lower_faces_from_the_field_in_its_middle_eV": [0.07, -0.87], "k_mesh": [4, 4, 1], "largest_force_eV_per_angstrom": 0.077, "relaxation_settled": true, "thickest_mixed_layer_angstrom": 1.4, "contact_atoms": 31, "contact_atoms_over_3.6_angstrom_from_the_semiconductors": 23, "structure_from_the_learned_potential": {"lattice_angstrom": [[4.319, 4.319, 0.0], [-4.319, 4.319, 0.0], [-0.159, 0.079, 39.617]], "species": ["Ga", "Ga", "Ga", "Ga", "Ga", "Ga", "Y", "Y", "As", "Y", "As", "As", "In", "In", "As", "As", "In", "In", "As", "As", "In", "In", "As", "As", "In", "In", "As", "As", "In", "In", "As", "As", "In", "In", "As", "As", "In", "As", "As", "Y", "Y", "Ga", "Ga", "Ga", "Ga", "Ga", "Ga", "Ga", "Ga", "Ga", "Ga", "Ga", "Ga", "Y", "Y", "Ga", "Ga", "Ga", "Ga", "Ga", "Ga"], "cartesian_positions_angstrom": [[-1.972, 2.218, -15.376], [0.012, 0.173, -15.292], [1.982, 2.214, -15.38], [0.012, 4.128, -15.352], [-0.002, 6.446, -14.237], [0.002, 2.138, -13.414], [2.148, 4.316, -12.932], [-2.145, 4.317, -12.926], [-0.007, 6.466, -11.889], [0.004, 2.154, -10.377], [2.155, 4.314, -10.038], [-2.16, 4.308, -10.033], [-0.003, 4.58, -8.428], [-0.006, 8.359, -8.433], [0.002, 2.152, -7.039], [0.0, 6.471, -6.734], [-2.16, 2.16, -5.344], [2.16, 2.16, -5.344], [-2.16, 4.319, -3.818], [2.16, 4.319, -3.818], [4.319, 4.319, -2.29], [0.0, 4.319, -2.29], [0.0, 2.16, -0.764], [0.0, 6.478, -0.764], [-2.16, 2.16, 0.764], [2.16, 2.16, 0.764], [-2.16, 4.319, 2.29], [2.16, 4.319, 2.29], [4.319, 4.319, 3.818], [0.0, 4.319, 3.818], [0.0, 2.16, 5.344], [0.0, 6.478, 5.344], [2.159, 6.479, 6.881], [-2.16, 6.49, 6.881], [2.493, 4.324, 8.454], [-2.498, 4.324, 8.432], [-0.001, 4.322, 8.969], [-0.056, 2.17, 10.828], [-0.059, 6.481, 10.821], [2.299, 4.327, 11.551], [-2.303, 4.324, 11.485], [0.1, 2.498, 13.201], [0.098, 6.16, 13.19], [-2.039, 1.683, 14.415], [-4.083, 4.339, 14.23], [2.29, 2.684, 14.412], [-1.201, 4.34, 14.538], [-2.584, 2.131, 16.781], [-0.116, 4.305, 16.778], [-4.431, 4.29, 16.696], [-2.573, 6.51, 16.766], [-2.241, 4.328, 18.19], [-2.187, 0.008, 18.204], [-4.451, 2.14, 19.247], [-0.12, 2.173, 19.227], [-2.472, 4.319, 20.618], [-2.214, 0.013, 20.633], [-1.651, 6.478, 21.903], [-4.498, 5.353, 21.995], [-0.193, 3.856, 21.807], [-3.035, 2.168, 21.936]]}, "structure_relaxed_in_r2scan": {"lattice_angstrom": [[4.319, 4.319, 0.0], [-4.319, 4.319, 0.0], [-0.144, 0.017, 39.512]], "species": ["Ga", "Ga", "Ga", "Ga", "Ga", "Ga", "Y", "Y", "As", "Y", "As", "As", "In", "In", "As", "As", "In", "In", "As", "As", "In", "In", "As", "As", "In", "In", "As", "As", "In", "In", "As", "As", "In", "In", "As", "As", "In", "As", "As", "Y", "Y", "Ga", "Ga", "Ga", "Ga", "Ga", "Ga", "Ga", "Ga", "Ga", "Ga", "Ga", "Ga", "Y", "Y", "Ga", "Ga", "Ga", "Ga", "Ga", "Ga"], "cartesian_positions_angstrom": [[-2.011, 2.233, -15.301], [0.036, 0.088, -15.244], [2.007, 2.181, -15.304], [0.077, 4.176, -15.305], [-0.018, 6.433, -14.171], [-0.019, 2.137, -13.538], [2.136, 4.327, -12.902], [-2.135, 4.332, -12.902], [0.001, 6.473, -11.79], [-0.011, 2.155, -10.35], [2.151, 4.315, -10.016], [-2.162, 4.319, -10.016], [-0.003, 4.59, -8.419], [-0.007, 8.359, -8.426], [-0.002, 2.156, -7.033], [-0.0, 6.477, -6.721], [-2.16, 2.16, -5.344], [2.16, 2.16, -5.344], [-2.16, 4.319, -3.818], [2.16, 4.319, -3.818], [4.319, 4.319, -2.29], [0.0, 4.319, -2.29], [0.0, 2.16, -0.764], [0.0, 6.478, -0.764], [-2.16, 2.16, 0.764], [2.16, 2.16, 0.764], [-2.16, 4.319, 2.29], [2.16, 4.319, 2.29], [4.319, 4.319, 3.818], [0.0, 4.319, 3.818], [0.0, 2.16, 5.344], [0.0, 6.478, 5.344], [2.156, 6.477, 6.897], [-2.162, 6.485, 6.897], [2.47, 4.322, 8.449], [-2.506, 4.322, 8.426], [-0.019, 4.319, 8.992], [-0.088, 2.163, 10.832], [-0.088, 6.482, 10.832], [2.228, 4.325, 11.513], [-2.312, 4.323, 11.468], [0.083, 2.413, 13.229], [0.091, 6.276, 13.232], [-2.064, 1.682, 14.429], [-4.074, 4.35, 14.256], [2.25, 2.669, 14.423], [-1.094, 4.348, 14.527], [-2.517, 2.172, 16.788], [-0.046, 4.298, 16.762], [-4.408, 4.238, 16.714], [-2.556, 6.504, 16.779], [-2.18, 4.358, 18.111], [-2.142, 0.039, 18.136], [-4.432, 2.155, 19.207], [-0.12, 2.183, 19.226], [-2.429, 4.292, 20.547], [-2.217, -0.048, 20.566], [-1.81, 6.463, 21.839], [-4.48, 5.145, 21.949], [-0.167, 4.129, 21.751], [-2.749, 2.157, 21.834]]}}, {"contact_face": "(111)", "contact_strains_percent": [3.0, 0.4], "area_angstrom2": 74.6, "formula": "As32Ga41In28Y9", "electron_barrier_eV": -0.62, "hole_barrier_eV": 0.87, "interface_energy_J_per_m2": 0.19, "k_mesh": [4, 4, 1], "largest_force_eV_per_angstrom": 0.05, "relaxation_settled": true, "thickest_mixed_layer_angstrom": 2.5, "contact_atoms": 50, "contact_atoms_over_3.6_angstrom_from_the_semiconductors": 32, "structure_from_the_learned_potential": {"lattice_angstrom": [[-8.638, 0.0, 0.0], [-4.319, -8.638, 0.0], [-1.937, 2.197, 36.014]], "species": ["Ga", "Ga", "Ga", "Ga", "Ga", "Ga", "Ga", "Y", "Y", "Ga", "Ga", "Ga", "Ga", "As", "As", "As", "As", "In", "In", "In", "In", "As", "As", "As", "As", "In", "In", "In", "In", "As", "As", "As", "As", "In", "In", "In", "In", "As", "As", "As", "As", "In", "In", "In", "In", "As", "As", "As", "As", "In", "In", "In", "In", "As", "As", "As", "As", "In", "In", "In", "In", "As", "As", "As", "As", "In", "In", "In", "Y", "As", "As", "As", "As", "Y", "Ga", "In", "Y", "Ga", "Ga", "Ga", "Ga", "Ga", "Ga", "Ga", "Ga", "Ga", "Ga", "Ga", "Y", "Y", "Ga", "Ga", "Ga", "Ga", "Ga", "Ga", "Ga", "Ga", "Ga", "Ga", "Ga", "Ga", "Y", "Y", "Ga", "Ga", "Ga", "Ga", "Ga", "Ga"], "cartesian_positions_angstrom": [[-6.831, -2.218, -13.659], [-6.806, -6.462, -13.591], [-8.786, -4.782, -13.614], [-10.916, -6.48, -13.431], [-2.38, -2.178, -13.427], [-4.552, -5.543, -12.788], [-4.477, -3.129, -12.232], [-0.262, -0.041, -12.335], [-8.803, -8.716, -12.37], [-9.214, -3.042, -11.863], [-9.893, -6.297, -11.109], [-6.788, -2.229, -11.12], [-7.186, -6.385, -11.066], [-6.549, -8.609, -10.123], [-6.54, 0.01, -10.037], [-10.66, -4.269, -10.047], [-6.544, -4.334, -9.857], [-4.242, -4.339, -8.499], [-4.432, -8.599, -8.422], [-4.321, -0.05, -8.397], [-8.695, -4.3, -8.282], [-4.308, -6.453, -6.915], [-8.644, -6.523, -6.878], [-8.646, -2.1, -6.872], [-4.31, -2.216, -6.914], [-6.478, -2.16, -5.344], [-2.16, -2.16, -5.344], [-6.478, -6.478, -5.344], [-10.797, -6.478, -5.344], [-6.478, 0.0, -3.818], [-2.16, 0.0, -3.818], [-6.478, -4.319, -3.818], [-2.16, -4.319, -3.818], [-4.319, -4.319, -2.29], [-8.638, -4.319, -2.29], [-8.638, 0.0, -2.29], [-4.319, 0.0, -2.29], [-4.319, -2.16, -0.764], [-8.638, -2.16, -0.764], [-4.319, -6.478, -0.764], [-8.638, -6.478, -0.764], [-10.797, -6.478, 0.764], [-6.478, -6.478, 0.764], [-6.478, -2.16, 0.764], [-2.16, -2.16, 0.764], [-2.16, -4.319, 2.29], [-6.478, -4.319, 2.29], [-6.478, 0.0, 2.29], [-2.16, 0.0, 2.29], [-4.319, 0.0, 3.818], [0.0, 0.0, 3.818], [-4.319, -4.319, 3.818], [-8.638, -4.319, 3.818], [-8.638, -6.478, 5.344], [-4.319, -6.478, 5.344], [-4.319, -2.16, 5.344], [-8.638, -2.16, 5.344], [-2.157, -2.259, 6.843], [-6.482, -2.225, 6.854], [-10.799, -6.386, 6.848], [-6.479, -6.375, 6.836], [-2.117, 0.003, 8.264], [-10.782, -8.622, 8.325], [-6.57, -4.31, 8.502], [-10.744, -4.322, 8.52], [-4.258, -0.092, 9.732], [-4.312, -8.5, 9.777], [-4.344, -4.321, 9.931], [-8.654, -4.401, 10.444], [-4.46, -2.09, 11.523], [-4.49, -6.529, 11.557], [-8.715, -1.827, 11.578], [-8.674, -6.94, 11.698], [-2.23, -0.201, 12.73], [-6.606, -5.861, 12.79], [-2.173, -3.951, 12.95], [-6.465, -0.32, 12.894], [-6.531, -3.53, 13.523], [-3.526, -6.495, 13.945], [-4.179, -2.265, 14.074], [-8.729, -2.197, 14.104], [-9.555, -6.534, 14.16], [-6.506, -7.076, 15.099], [-4.56, -4.568, 15.102], [-8.616, -4.488, 15.188], [-4.267, -0.094, 15.213], [-0.058, -0.0, 15.175], [-10.805, -7.967, 16.436], [-6.466, -2.339, 16.34], [-2.143, -2.31, 16.441], [-10.744, -5.519, 16.934], [-6.486, -5.748, 17.181], [-8.56, -4.297, 17.686], [-4.29, -4.326, 17.595], [-7.84, -8.6, 17.663], [-5.005, -8.615, 17.645], [-6.433, -0.612, 18.79], [-4.309, -6.574, 18.81], [-8.855, -6.623, 18.756], [-8.548, -2.169, 18.853], [-4.388, -2.197, 18.775], [-2.157, -1.353, 19.885], [-10.78, -4.406, 19.976], [-6.432, -4.404, 20.008], [-6.41, -7.612, 20.608], [-10.762, -7.774, 20.765], [-4.228, -6.355, 21.311], [-8.586, -6.411, 21.275], [-7.859, -2.047, 21.276], [-4.74, -2.089, 21.262]]}, "structure_relaxed_in_r2scan": {"lattice_angstrom": [[-8.638, 0.0, 0.0], [-4.319, -8.638, 0.0], [-1.962, 2.192, 36.069]], "species": ["Ga", "Ga", "Ga", "Ga", "Ga", "Ga", "Ga", "Y", "Y", "Ga", "Ga", "Ga", "Ga", "As", "As", "As", "As", "In", "In", "In", "In", "As", "As", "As", "As", "In", "In", "In", "In", "As", "As", "As", "As", "In", "In", "In", "In", "As", "As", "As", "As", "In", "In", "In", "In", "As", "As", "As", "As", "In", "In", "In", "In", "As", "As", "As", "As", "In", "In", "In", "In", "As", "As", "As", "As", "In", "In", "In", "Y", "As", "As", "As", "As", "Y", "Ga", "In", "Y", "Ga", "Ga", "Ga", "Ga", "Ga", "Ga", "Ga", "Ga", "Ga", "Ga", "Ga", "Y", "Y", "Ga", "Ga", "Ga", "Ga", "Ga", "Ga", "Ga", "Ga", "Ga", "Ga", "Ga", "Ga", "Y", "Y", "Ga", "Ga", "Ga", "Ga", "Ga", "Ga"], "cartesian_positions_angstrom": [[-6.896, -2.21, -13.685], [-6.746, -6.483, -13.549], [-8.74, -4.778, -13.592], [-10.854, -6.474, -13.45], [-2.411, -2.148, -13.428], [-4.482, -5.479, -12.84], [-4.51, -3.062, -12.303], [-0.278, -0.022, -12.394], [-8.821, -8.685, -12.446], [-9.242, -3.005, -11.868], [-9.967, -6.338, -11.069], [-6.805, -2.207, -11.144], [-7.242, -6.395, -11.056], [-6.52, -8.6, -10.104], [-6.514, 0.006, -9.976], [-10.67, -4.259, -10.025], [-6.549, -4.327, -9.857], [-4.246, -4.356, -8.503], [-4.429, -8.59, -8.414], [-4.291, -0.077, -8.398], [-8.688, -4.304, -8.285], [-4.313, -6.452, -6.878], [-8.641, -6.528, -6.865], [-8.645, -2.103, -6.852], [-4.31, -2.229, -6.888], [-6.478, -2.16, -5.344], [-2.16, -2.16, -5.344], [-6.478, -6.478, -5.344], [-10.797, -6.478, -5.344], [-6.478, 0.0, -3.818], [-2.16, 0.0, -3.818], [-6.478, -4.319, -3.818], [-2.16, -4.319, -3.818], [-4.319, -4.319, -2.29], [-8.638, -4.319, -2.29], [-8.638, 0.0, -2.29], [-4.319, 0.0, -2.29], [-4.319, -2.16, -0.764], [-8.638, -2.16, -0.764], [-4.319, -6.478, -0.764], [-8.638, -6.478, -0.764], [-10.797, -6.478, 0.764], [-6.478, -6.478, 0.764], [-6.478, -2.16, 0.764], [-2.16, -2.16, 0.764], [-2.16, -4.319, 2.29], [-6.478, -4.319, 2.29], [-6.478, 0.0, 2.29], [-2.16, 0.0, 2.29], [-4.319, 0.0, 3.818], [0.0, 0.0, 3.818], [-4.319, -4.319, 3.818], [-8.638, -4.319, 3.818], [-8.638, -6.478, 5.344], [-4.319, -6.478, 5.344], [-4.319, -2.16, 5.344], [-8.638, -2.16, 5.344], [-2.156, -2.255, 6.863], [-6.483, -2.224, 6.889], [-10.799, -6.403, 6.871], [-6.478, -6.362, 6.858], [-2.101, 0.014, 8.22], [-10.768, -8.622, 8.323], [-6.562, -4.311, 8.516], [-10.724, -4.326, 8.504], [-4.22, -0.049, 9.738], [-4.32, -8.484, 9.788], [-4.313, -4.316, 9.968], [-8.664, -4.38, 10.478], [-4.418, -2.075, 11.472], [-4.473, -6.514, 11.544], [-8.722, -1.812, 11.554], [-8.693, -6.927, 11.697], [-2.249, -0.233, 12.74], [-6.614, -5.881, 12.767], [-2.181, -3.97, 12.97], [-6.447, -0.366, 12.826], [-6.577, -3.549, 13.536], [-3.511, -6.53, 13.942], [-4.242, -2.292, 14.051], [-8.758, -2.208, 14.09], [-9.597, -6.569, 14.244], [-6.493, -7.1, 15.105], [-4.557, -4.596, 15.096], [-8.578, -4.509, 15.156], [-4.293, -0.12, 15.207], [0.002, -0.023, 15.178], [-10.805, -7.971, 16.53], [-6.481, -2.323, 16.361], [-2.157, -2.313, 16.386], [-10.76, -5.512, 16.923], [-6.492, -5.759, 17.201], [-8.582, -4.287, 17.671], [-4.308, -4.322, 17.604], [-7.841, -8.606, 17.66], [-5.044, -8.608, 17.64], [-6.457, -0.658, 18.855], [-4.287, -6.584, 18.811], [-8.834, -6.613, 18.747], [-8.582, -2.177, 18.848], [-4.365, -2.201, 18.783], [-2.168, -1.339, 19.939], [-10.776, -4.358, 19.98], [-6.437, -4.365, 20.002], [-6.422, -7.608, 20.653], [-10.792, -7.75, 20.774], [-4.248, -6.322, 21.308], [-8.609, -6.402, 21.276], [-7.924, -2.05, 21.309], [-4.684, -2.08, 21.293]]}}], "notes_on_the_results": {"notes": ["in cells 1 and 2 the two interfaces together are rich in the semiconductor's anions, as the search could choose among a face's endings and add atoms; a real contact with fewer to draw on could have another barrier", "at electron barriers under 0.11 eV the Fermi level is inside r²SCAN's own conduction band, whose electrons may hold the barrier up", "in 1 of its 2 cells the two crystals have mixed, so the interface isn't abrupt: the barrier there is that of the mixed layer found, and not of the contact's own crystal and face, and the interface energy includes the heat of that reaction, as far as this thin cell and short search let it go", "the search could add or remove atoms at the chemical potentials given, as if from a reservoir, and the interface energy includes what that gained; had the two crystals been their only source, with pure elements left over, the same cells would give 0.85 J/m², or less if those elements reacted in turn"]}, "run_times": ["structure search with the learned potential PET-MAD, 2 runs (61 to 110 atoms): 440 to 730 s each on 16 vCPUs (AMD EPYC).", "r²SCAN relaxation in our DFT code, 2 runs (61 to 110 atoms): 62 to 99 s each on 16 vCPUs (AMD EPYC).", "r²SCAN single point in our DFT code (61 atoms): 100 s on 16 vCPUs (AMD EPYC).", "r²SCAN single point in our DFT code (110 atoms): 202 s on 16 vCPUs (AMD EPYC)."]}